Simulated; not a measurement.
{"formula": "Hf3Al3N", "space_group": "Fd-3m", "property": "dilute substitutional solute", "of": {"solute": "Si"}, "method": {"name": "r²SCAN supercell, relaxed in a fixed cell and corrected for its strain", "program": "dft", "known_error": "In pure non-magnetic metals, plain r²SCAN missed 22 measured heats of solution by 0.13 eV on average and up to 0.5, 32 changes of volume by 0.6 Å³ and up to 3.8, with transition metals' the worst, and 18 bindings with a vacancy by 0.07 eV and up to 0.2, and all three heats at saturation were 0.3 to 0.7 eV too high; no compound was checked."}, "notes": ["One atom of Si took the place of one of Al or N or Hf in a supercell of 56 atoms that repeats every 8.6 Å, and the atoms were relaxed in the fixed cell. Each of four unlike sites was calculated.", "An element's sites are numbered in the order in which the structure lists them.", "The values leave out spin–orbit coupling."], "caution": "Some of these results are doubtful; see the notes after them.", "values": {"replaces": "Al", "site": ["Al", "32e", 0.2105, 0.2105, 0.2105], "heat_of_solution_from_its_element_eV": -0.54, "chemical_potential_of_the_replaced_atom_for_that_heat_from_its_element_eV": -0.55, "heat_of_solution_at_saturation_eV": 0.98, "change_of_volume_Å3_per_solute_atom": -3.2}, "structure": {"origin_choice": 2, "cell": {"a": 12.12}, "sites": [["Hf", "48f", 0.4406, 0.125, 0.125], ["Al", "16c", 0, 0, 0], ["Al", "32e", 0.2105, 0.2105, 0.2105], ["N", "16d", 0.5, 0.5, 0.5]], "relaxed_in": "r²SCAN", "starting_structure": "a calculated one from the Alexandria database"}, "ground_state": {"method": "r²SCAN", "program": "dft", "energy_above_hull_meV_per_atom": 37, "magnetic_order": "none"}, "notes_on_the_results": {"notes": ["Its heat of solution on Al2 is −0.54 eV, counted from Si (space group Fd-3m), so dissolving it gives off heat. By these energies the host lies above a mixture of other phases, and so can't grow in equilibrium. The conditions that those would set stand in for its growth, with a chemical potential, counted from the element at 0 K, of −0.55 eV for Al. The heat would be −0.11 eV on Al1, 1.05 eV on N and 2.89 eV on Hf. At saturation the heat on Al2 is 0.98 eV, with chemical potentials, counted from the elements at 0 K, of −1.53 eV for Si and −0.55 eV for Al, in equilibrium with solid Hf₃AlN from the Materials Project and solid Hf₃SiN from Alexandria. That heat depends on how stable solid Hf₃SiN really is, for which only a predicted structure was used. The higher the heat at saturation, the less dissolves. The host lies 37 meV per atom above its competing phases of other formulas, and is taken as level with them for the chemical potentials, which is a convention: setting them by the host and some of those phases could move a heat by many times that much.", "With the Si on Al2, relaxing moves the nearest atoms: 6 Al by 0.01 Å inwards on average; 6 Hf by 0.02 Å inwards on average. The Si ends 0.12 Å off the site, and as nearest neighbours has 6 Al at 2.64 to 3.05 Å and 6 Hf at 2.73 to 3.11 Å. By the cell's stress and the host's bulk modulus, each atom of Si would shrink the crystal by 3.2 Å³, or 20% of a mean atom's volume. This state has no moments, and no run started with one on the solute.", "On Al1 the Si would change the volume by −3.6 Å³, and has 6 Al at 2.62 Å and 6 Hf at 3.13 Å. On N it would change the volume by +19.8 Å³, and has 6 Hf at 2.46 Å. On Hf it would change the volume by −0.6 Å³, ends 0.61 Å off the site, and has 1 N at 1.84 Å.", "No site between the atoms was calculated. Each cell was relaxed again after the Si had been pushed 0.3 Å off its place, so that no symmetry could hold it. That lowered the cell's energy by 0.16 eV for the lone Si on Hf, and the results above are for that form. A lower form may still have been missed. Zero-point motion and the entropy of vibrations are left out."]}, "run_times": {"this_property": ["Choice of a supercell: 3 s on 16 vCPUs (Intel Xeon).", "r²SCAN single point (28 atoms, 400 k-points): 3.5 min on 4 vCPUs (Intel Xeon Platinum 8175M).", "r²SCAN single point, 7 runs: from 29 s (28 atoms, 400 k-points) to 5.2 min (56 atoms, 200 k-points) on 16 vCPUs (AMD EPYC), summing to 16 min.", "r²SCAN relaxation in a fixed cell, 13 runs (56 atoms, 25 k-points): from 25 s (4 steps) to 99 s (6 steps) on 16 vCPUs, summing to 13 min.", "Together these used 8.0 vCPU-hours.", "Its runs, timed or not, include those on the perfect crystal, but not any shared ones behind its elements' energies and its competing phases."]}}